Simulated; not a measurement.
{"formula": "MnFe6Ge6", "space_group": "Immm", "property": "magnetocrystalline anisotropy and orbital moments", "method": {"name": "r²SCAN with spin–orbit coupling, in the projected form, by second variation, summed by tetrahedra, without the spins' canting", "program": "dft", "known_error": "On 20 ferromagnetic metals in our tests, given their measured structures and orders, it had the measured easy direction for 16 and the anisotropy constant within a factor of two for 10, but another order can reverse its sign. r²SCAN has no unique form for spins that can tilt. On 60 random magnets with small cells, in the DFT code but with smearing, older PAW data and coarser k-meshes, the spin–orbit part in its multicollinear form, which we trust less, differed from the projected form's by a median of 21%, and had the other sign for 6."}, "notes": ["The anisotropy field is 2K/M, the magnetic hardness is √(K/μ₀M²), and the bound on the energy product is for a coercivity as large as that field.", "The anisotropy is for 0 K, and includes the dipolar energy. We haven't tested the orbital moments against measurements.", "An element's sites are numbered as they come in the structure.", "The remaining notes are on the crystal's structure and ground state.", "r²SCAN puts the magnetic metals Cr, Fe and Co too low in energy beside many of their compounds, so one that has been made can seem unstable, most of all where that element is among its competing phases.", "r²SCAN can give a metal moments that are too large, or that the real one lacks, and can choose the wrong order."], "structure": {"cell": {"a": 5.02, "b": 8.111, "c": 8.699}, "sites": [["Mn", "2a", 0, 0, 0], ["Fe", "4h", 0, 0.246, 0.5], ["Fe", "8k", 0.25, 0.25, 0.25], ["Ge", "4g", 0, 0.3402, 0], ["Ge", "4i", 0, 0, 0.3258], ["Ge", "4j", 0.5, 0, 0.1594]], "relaxed_in": "r²SCAN", "starting_structure": "a calculated one from the Alexandria database"}, "values": {"anisotropy_constant_MJ_per_m3": 0.78, "anisotropy_energy_meV_per_magnetic_atom": 0.12, "easy_axis": "b", "hard_axis": "a", "direction_is_clear_of_the_k_point_error": true, "anisotropy_field_T": 1.7, "magnetic_hardness_parameter": 0.87, "bound_on_the_energy_product_kJ_per_m3": 256, "spin_magnetisation_T": 1.13, "orbital_moments_μB": {"spins along b": {"Mn": 0.024, "Fe1": 0.057, "Fe2": 0.057, "Ge1": -0.002, "Ge2": 0.001, "Ge3": 0.0}, "spins along c": {"Mn": 0.022, "Fe1": 0.054, "Fe2": 0.049, "Ge1": 0.0, "Ge2": -0.002, "Ge3": -0.002}}}, "ground_state": {"method": "r²SCAN", "program": "dft", "energy_above_hull_meV_per_atom": 37, "magnetic_order": "ferromagnetic"}, "notes_on_the_results": {"notes": ["Spin–orbit coupling is added to the collinear state by second variation. In r²SCAN the spin moments within atomic spheres are Mn 3.98, Fe1 2.42, Fe2 2.40, Ge1 −0.12, Ge2 −0.07, Ge3 −0.08 μB. The magnetic atoms are taken to be those of Mn, Fe1 and Fe2.", "The easiest direction is b. Spins along c cost 0.123 meV per magnetic atom more, and along a, the hardest, 0.134. The barrier between the first two is K = 0.78 MJ/m³, to within about 0.02 from the k-points and how they are summed.", "In meV per magnetic atom, the energy along c less that along b is made of +0.155 from spin–orbit coupling in second variation with smearing, +0.004 from removing the smearing and −0.036 from the dipolar fields between the atoms (without a sample's shape). Half the change in each element's spin–orbit energy is Mn +0.005, Fe +0.145, Ge +0.004. That splits what two elements cause together equally between them, and would add up to the first part if second order were exact.", "Orbital moments are means over a site's atoms, projected on orthogonalised (Löwdin) atomic orbitals, in second variation, and positive where parallel to the atom's spin.", "The dipolar part is summed over the spin density of the run without spin–orbit coupling. It leaves out each atom's field on itself, taking an atom to be all the points that lie nearest to it. With touching spheres as the atoms, it would be −0.035 meV per magnetic atom, in place of −0.036.", "In its projected form, r²SCAN sees the spin density only along the direction that is being tested, so a tilt of the spins away from that direction has no exchange field. Symmetry lets the spins cant when they lie along some of these directions. The projected form leaves out the energy of that canting, which can exceed the whole anisotropy, and reverse its sign.", "The finest k-mesh has 2,400 points. The directions' energies are summed on it by tetrahedra, which have no smearing but converge more slowly with the k-mesh. The density, the spin and orbital moments and the elements' shares have a Gaussian smearing of 0.1 eV. The PAW data and the cutoff, of 561 eV, are the defaults of the DFT code."]}, "run_times": {"this_property": ["r²SCAN single point (13 atoms, 300 k-points, spin-polarised): 34 s on 8 vCPUs (Intel Xeon).", "NumPy and SciPy, dipolar sum over the spin density: 6 s on 8 vCPUs (Intel Xeon).", "r²SCAN single point with force-theorem magnetic anisotropy, continued from the converged state (13 atoms, 300 k-points, 2,400-point k-mesh for the non-self-consistent bands, spin-polarised): 5.0 min on 8 vCPUs (Intel Xeon).", "Together these used 45 vCPU-minutes."]}}